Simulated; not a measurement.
{"formula": "VO(H2PO4)2", "space_group": "P4/ncc", "property": "band gap", "method": {"name": "HSE06, without phonons or spin–orbit coupling", "program": "dft", "known_error": "In our tests on seven magnetic oxides of Ti or V, HSE06's gap was 0.9 to 2.2 eV wider than the measured one."}, "notes": ["Excitations within a partly filled d shell can absorb light far below this gap.", "The remaining notes are on the crystal's structure and ground state.", "r²SCAN+U can choose the wrong magnetic order, or give one to a crystal that really has none.", "A U can give moments to a compound with one d electron that really has none, as it does the metal SrVO₃, and VO₂, whose ions really pair."], "caution": "The crystal's structure or ground state is in some doubt; see the notes after the results.", "structure": {"origin_choice": 2, "cell": {"a": 8.981, "c": 7.835}, "sites": [["V", "4c", 0.25, 0.25, 0.1985], ["H", "16g", 0.078, 0.7125, 0.0554], ["P", "8f", 0.5402, 0.4598, 0.25], ["O", "4c", 0.25, 0.25, 0.4931], ["O", "16g", 0.0731, 0.1239, 0.7424], ["O", "16g", 0.1141, 0.6138, 0.0874]], "relaxed_in": "r²SCAN+U (U = 1 eV on V)", "starting_structure": "a measured one from the Crystallography Open Database"}, "values": {"band_gap_eV": 4.12, "gap_type": "indirect, but nearly direct", "valence_top_at": "M", "conduction_bottom_at": "X", "least_direct_gap_eV": 4.14, "least_direct_gap_at": "X", "sizes_of_the_largest_moments_within_atomic_spheres_μB": {"V": 0.73, "O": 0.11}}, "ground_state": {"method": "r²SCAN+U", "program": "dft", "energy_above_hull_meV_per_atom": 0, "band_gap_eV": 2.45, "magnetic_order": "antiferromagnetic", "kind_of_order_is_decided_in_this_method": false}, "notes_on_the_results": {"notes": ["The remaining notes are on the crystal's structure and ground state.", "The magnetic order is undecided, since the lowest states are too close to rank with confidence."]}, "run_times": {"this_property": ["HSE06 single point with band energies (64 atoms, 3×3×3 k-mesh, bands at 6 k-points, spin-polarised): 2.1 min on 32 vCPUs (Intel Xeon)."]}}